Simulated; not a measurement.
{"material": "ErSb on Si(110)", "family": "metallic compounds on silicon and germanium", "design": {"semiconductor": "Si", "face": "(110)", "contact": "ErSb"}, "name": "ErSb on Si(110)", "semiconductor": "Si", "semiconductor_face": "(110)", "contact": "ErSb", "contact_structure": "rock salt", "contact_space_group": "Fm-3m", "spin": "none, so any magnetic order is left out", "terminating_element": null, "segregated_element": null, "method": "Periodic cells of alternating semiconductor and contact, each with two interfaces and its own orientation of the contact, which takes the strain. The learned potential PET-MAD chose each cell's endings and arrangement. Our DFT code then relaxed all but the semiconductor's middle in r²SCAN (PAW, 480 eV). A barrier joins r²SCAN's Fermi level to the bulk's HSE06 band edges through the electrostatic potential in that middle, with spin–orbit coupling in the valence edge. It and the interface energy are means of the cell's two interfaces. The interface energy is against the bulk semiconductor and the strained contact, whose strain energy is the learned potential's, at the chemical potentials given, which are in the middle of any range that is left free, and against the pure element for any added atoms. That with no reservoir has each cell at the potentials that favour it least, of those that the two crystals allow. A relaxation has settled once its forces are under 0.12 eV/Å and the next step promises under 0.03 eV, or once they are under 0.35 eV/Å and two steps have gained under 0.03 eV.", "check_against_measurements": {"summary": "This method failed its comparison with measurements on such contacts. Against published barriers of 12 compound contacts on Si and Ge, half of them sputtered nitrides and most with one reading, it was 0.30 eV off (root mean square). The difference between two contacts was 0.36 eV off, which is worse than the 0.26 eV of predicting none, and had the right sign in only 7 of 18 pairs that differ by 0.2 eV or more. Three of the nitrides, including the worst miss, had an amorphous layer at the interface, which the calculation lacks, but it fails without them too. SiGe and interface energies are unchecked. So these values are this method's, and aren't known to be a real contact's.", "properties": {}}, "known_limit": "Where our DFT code holds a lanthanide's 4f shell in the core, it uses pslibrary's PAW files with an added f projector. That projector was set by agreement with VASP, so a repeat in VASP isn't wholly independent.", "notes": ["the 4f electrons of Er are held in the core, as for a trivalent atom", "every interface is clean and at 0 K; the search lets the outer 3 to 4 Å of each crystal mix, which for a reactive metal can take up most or all of the contact, as that may be only 11 Å thick", "the search is short and can miss the lowest arrangement, and the barriers have no image lowering or band bending", "the k-mesh is shifted to leave out the zone's centre, so states at a band's very edge aren't sampled; a negative barrier means that the Fermi level lies in the band, and its size is rough", "VASP supplied the band edges' small steps from the k-mesh to the true extrema, and the spin–orbit shift", "the learned potential was given Y in place of Er"], "caution": "Some of these results are doubtful; see the notes after them.", "electron_barrier_eV": 0.62, "hole_barrier_eV": 0.5, "hse06_band_gap_eV": 1.12, "interface_energy_J_per_m2": 1.07, "interface_energy_with_no_reservoir_J_per_m2": 1.59, "values_are": "means over the cells", "cells_without_a_result": 0, "barrier_standard_error_eV": 0.27, "barrier_standard_error_is": "from these cells' scatter", "chemical_potentials_against_the_elements_eV": {"Si": 0.0, "Er": -1.34, "Sb": -1.34}, "cells": [{"contact_face": "(111)", "contact_strains_percent": [2.4, 0.3], "area_angstrom2": 83.7, "formula": "Er25Sb20Si104", "electron_barrier_eV": 0.89, "hole_barrier_eV": 0.23, "interface_energy_J_per_m2": 1.0, "k_mesh": [4, 4, 1], "largest_force_eV_per_angstrom": 0.063, "relaxation_settled": true, "thickest_mixed_layer_angstrom": 0.0, "contact_atoms": 45, "contact_atoms_over_3.6_angstrom_from_the_semiconductors": 35, "structure_from_the_learned_potential": {"lattice_angstrom": [[-7.693, 0.0, 0.0], [-3.846, -10.879, 0.0], [1.058, 3.262, 41.91]], "species": ["Sb", "Sb", "Sb", "Sb", "Sb", "Er", "Er", "Er", "Er", "Er", "Si", "Si", "Si", "Si", "Si", "Si", "Si", "Si", "Si", "Si", "Si", "Si", "Si", "Si", "Si", "Si", "Si", "Si", "Si", "Si", "Si", "Si", "Si", "Si", "Si", "Si", "Si", "Si", "Si", "Si", "Si", "Si", "Si", "Si", "Si", "Si", "Si", "Si", "Si", "Si", "Si", "Si", "Si", "Si", "Si", "Si", "Si", "Si", "Si", "Si", "Si", "Si", "Si", "Si", "Si", "Si", "Si", "Si", "Si", "Si", "Si", "Si", "Si", "Si", "Si", "Si", "Si", "Si", "Si", "Si", "Si", "Si", "Si", "Si", "Si", "Si", "Si", "Si", "Si", "Si", "Si", "Si", "Si", "Si", "Si", "Si", "Si", "Si", "Si", "Si", "Si", "Si", "Si", "Si", "Si", "Si", "Si", "Si", "Si", "Si", "Si", "Si", "Si", "Si", "Er", "Er", "Er", "Er", "Er", "Sb", "Sb", "Sb", "Sb", "Sb", "Er", "Er", "Er", "Er", "Er", "Sb", "Sb", "Sb", "Sb", "Sb", "Er", "Er", "Er", "Er", "Er", "Sb", "Sb", "Sb", "Sb", "Sb", "Er", "Er", "Er", "Er", "Er"], "cartesian_positions_angstrom": [[-6.256, -8.806, -15.784], [-6.237, -4.496, -15.589], [-6.325, -0.076, -15.538], [-2.572, -6.522, -15.523], [-2.594, -2.135, -15.493], [-7.613, -6.759, -14.095], [-7.645, -2.392, -13.965], [-3.829, -8.777, -13.78], [-7.684, -10.571, -13.775], [-3.848, -4.168, -13.448], [-9.487, -8.187, -11.727], [-3.872, -6.754, -11.699], [-5.869, -8.217, -11.657], [-5.8, -2.712, -11.623], [-1.84, -2.826, -11.617], [-7.727, -1.166, -11.562], [-3.79, -1.442, -11.532], [-7.673, -6.648, -11.406], [-9.576, -9.49, -9.723], [-3.847, -5.466, -9.688], [-5.762, -4.052, -9.667], [-5.794, -9.494, -9.664], [-3.836, -0.033, -9.644], [-1.914, -4.079, -9.632], [-3.842, -10.817, -9.597], [-7.68, -5.396, -9.487], [-9.604, -8.168, -7.743], [-5.752, -2.715, -7.715], [-5.77, -8.165, -7.71], [-1.931, -2.713, -7.708], [-3.842, -6.806, -7.732], [-7.684, -1.355, -7.705], [-3.843, -1.34, -7.688], [-7.685, -6.805, -7.634], [-9.617, -9.512, -5.789], [-5.761, -9.52, -5.774], [-5.762, -4.075, -5.779], [-1.924, -4.073, -5.775], [-7.692, -5.427, -5.743], [-3.843, -5.448, -5.789], [-3.846, 0.01, -5.764], [0.005, -0.004, -5.771], [-7.693, -6.8, -3.846], [-3.846, -6.8, -3.846], [-3.846, -1.36, -3.846], [-7.693, -1.36, -3.846], [-5.77, -2.72, -3.846], [-1.923, -2.72, -3.846], [-5.77, -8.159, -3.846], [-9.616, -8.159, -3.846], [-5.77, -4.08, -1.923], [-1.923, -4.08, -1.923], [-5.77, -9.519, -1.923], [-9.616, -9.519, -1.923], [-3.846, 0.0, -1.923], [0.0, 0.0, -1.923], [-3.846, -5.44, -1.923], [-7.693, -5.44, -1.923], [-3.846, -1.36, 0.0], [-7.693, -1.36, 0.0], [-3.846, -6.8, 0.0], [-7.693, -6.8, 0.0], [-5.77, -8.159, 0.0], [-9.616, -8.159, 0.0], [-1.923, -2.72, 0.0], [-5.77, -2.72, 0.0], [-5.77, -9.519, 1.923], [-9.616, -9.519, 1.923], [-1.923, -4.08, 1.923], [-5.77, -4.08, 1.923], [-3.846, -5.44, 1.923], [-7.693, -5.44, 1.923], [0.0, 0.0, 1.923], [-3.846, 0.0, 1.923], [-3.846, -6.8, 3.846], [-7.693, -6.8, 3.846], [-7.693, -1.36, 3.846], [-3.846, -1.36, 3.846], [-1.923, -2.72, 3.846], [-5.77, -2.72, 3.846], [-9.616, -8.159, 3.846], [-5.77, -8.159, 3.846], [-1.93, -4.083, 5.772], [-5.768, -4.074, 5.788], [-9.614, -9.515, 5.774], [-5.776, -9.517, 5.778], [-0.002, 0.011, 5.742], [-3.851, -0.01, 5.788], [-7.694, -5.432, 5.763], [-3.852, -5.445, 5.77], [-7.7, -1.373, 7.629], [-7.695, -6.787, 7.685], [-3.854, -6.801, 7.701], [-9.609, -8.159, 7.706], [-3.849, -1.373, 7.729], [-1.923, -2.732, 7.707], [-5.787, -8.162, 7.715], [-5.781, -2.735, 7.744], [-3.862, -10.849, 9.485], [-3.85, -5.39, 9.597], [-9.625, -9.534, 9.624], [-7.706, -5.488, 9.645], [-1.898, -4.068, 9.655], [-5.778, -9.504, 9.664], [-3.847, -0.04, 9.69], [-5.811, -4.069, 9.719], [-7.712, -1.227, 11.4], [-7.755, -6.901, 11.531], [-3.806, -6.626, 11.556], [-9.701, -8.292, 11.612], [-5.738, -8.164, 11.618], [-1.824, -2.797, 11.649], [-3.823, -1.336, 11.693], [-5.899, -2.765, 11.719], [-7.684, -9.625, 13.449], [-7.689, -5.13, 13.761], [-3.863, -3.347, 13.774], [-3.89, -7.845, 13.961], [-7.75, -1.324, 14.091], [-8.939, -7.583, 15.482], [-5.109, -1.09, 15.525], [-5.209, -5.523, 15.532], [-5.297, -9.946, 15.586], [-1.432, -3.368, 15.773], [-6.495, -7.676, 17.379], [-2.676, -5.586, 17.396], [-6.429, -3.312, 17.401], [-2.691, -1.156, 17.46], [-10.302, -9.836, 17.332], [-7.788, -5.501, 19.15], [-3.934, -3.367, 19.19], [-7.768, -1.132, 19.154], [-7.804, -9.841, 19.168], [-3.951, -7.714, 19.168], [-5.238, -9.858, 20.955], [-9.073, -7.685, 20.951], [-5.266, -5.521, 20.958], [-1.358, -3.323, 20.943], [-5.234, -1.17, 20.949], [-6.54, -7.68, 22.755], [-2.692, -5.526, 22.713], [-6.543, -3.313, 22.758], [-2.668, -1.136, 22.735], [-10.367, -9.894, 22.739], [-7.858, -1.133, 24.572], [-7.821, -9.852, 24.524], [-3.944, -7.755, 24.497], [-7.887, -5.484, 24.501], [-3.924, -3.326, 24.45]]}, "structure_relaxed_in_r2scan": {"lattice_angstrom": [[-7.693, 0.0, 0.0], [-3.846, -10.879, 0.0], [1.062, 3.258, 41.701]], "species": ["Sb", "Sb", "Sb", "Sb", "Sb", "Er", "Er", "Er", "Er", "Er", "Si", "Si", "Si", "Si", "Si", "Si", "Si", "Si", "Si", "Si", "Si", "Si", "Si", "Si", "Si", "Si", "Si", "Si", "Si", "Si", "Si", "Si", "Si", "Si", "Si", "Si", "Si", "Si", "Si", "Si", "Si", "Si", "Si", "Si", "Si", "Si", "Si", "Si", "Si", "Si", "Si", "Si", "Si", "Si", "Si", "Si", "Si", "Si", "Si", "Si", "Si", "Si", "Si", "Si", "Si", "Si", "Si", "Si", "Si", "Si", "Si", "Si", "Si", "Si", "Si", "Si", "Si", "Si", "Si", "Si", "Si", "Si", "Si", "Si", "Si", "Si", "Si", "Si", "Si", "Si", "Si", "Si", "Si", "Si", "Si", "Si", "Si", "Si", "Si", "Si", "Si", "Si", "Si", "Si", "Si", "Si", "Si", "Si", "Si", "Si", "Si", "Si", "Si", "Si", "Er", "Er", "Er", "Er", "Er", "Sb", "Sb", "Sb", "Sb", "Sb", "Er", "Er", "Er", "Er", "Er", "Sb", "Sb", "Sb", "Sb", "Sb", "Er", "Er", "Er", "Er", "Er", "Sb", "Sb", "Sb", "Sb", "Sb", "Er", "Er", "Er", "Er", "Er"], "cartesian_positions_angstrom": [[-6.253, -8.775, -15.702], [-6.262, -4.495, -15.534], [-6.332, -0.072, -15.479], [-2.557, -6.533, -15.478], [-2.577, -2.13, -15.439], [-7.627, -6.756, -14.054], [-7.643, -2.414, -13.926], [-3.823, -8.788, -13.739], [-7.69, -10.553, -13.752], [-3.857, -4.162, -13.44], [-9.498, -8.18, -11.736], [-3.885, -6.73, -11.722], [-5.851, -8.226, -11.664], [-5.812, -2.71, -11.63], [-1.843, -2.818, -11.634], [-7.735, -1.15, -11.571], [-3.798, -1.441, -11.57], [-7.665, -6.705, -11.381], [-9.576, -9.5, -9.729], [-3.846, -5.466, -9.693], [-5.762, -4.053, -9.676], [-5.794, -9.505, -9.667], [-3.834, -0.04, -9.655], [-1.914, -4.079, -9.648], [-3.842, -10.822, -9.597], [-7.679, -5.396, -9.5], [-9.603, -8.17, -7.752], [-5.752, -2.72, -7.721], [-5.769, -8.169, -7.716], [-1.932, -2.715, -7.717], [-3.84, -6.806, -7.736], [-7.684, -1.36, -7.707], [-3.844, -1.341, -7.694], [-7.683, -6.807, -7.641], [-9.617, -9.512, -5.795], [-5.761, -9.519, -5.779], [-5.762, -4.077, -5.784], [-1.925, -4.072, -5.782], [-7.694, -5.429, -5.749], [-3.843, -5.45, -5.793], [-3.846, 0.009, -5.77], [0.004, -0.006, -5.776], [-7.693, -6.8, -3.846], [-3.846, -6.8, -3.846], [-3.846, -1.36, -3.846], [-7.693, -1.36, -3.846], [-5.77, -2.72, -3.846], [-1.923, -2.72, -3.846], [-5.77, -8.159, -3.846], [-9.616, -8.159, -3.846], [-5.77, -4.08, -1.923], [-1.923, -4.08, -1.923], [-5.77, -9.519, -1.923], [-9.616, -9.519, -1.923], [-3.846, 0.0, -1.923], [0.0, 0.0, -1.923], [-3.846, -5.44, -1.923], [-7.693, -5.44, -1.923], [-3.846, -1.36, 0.0], [-7.693, -1.36, 0.0], [-3.846, -6.8, 0.0], [-7.693, -6.8, 0.0], [-5.77, -8.159, 0.0], [-9.616, -8.159, 0.0], [-1.923, -2.72, 0.0], [-5.77, -2.72, 0.0], [-5.77, -9.519, 1.923], [-9.616, -9.519, 1.923], [-1.923, -4.08, 1.923], [-5.77, -4.08, 1.923], [-3.846, -5.44, 1.923], [-7.693, -5.44, 1.923], [0.0, 0.0, 1.923], [-3.846, 0.0, 1.923], [-3.846, -6.8, 3.846], [-7.693, -6.8, 3.846], [-7.693, -1.36, 3.846], [-3.846, -1.36, 3.846], [-1.923, -2.72, 3.846], [-5.77, -2.72, 3.846], [-9.616, -8.159, 3.846], [-5.77, -8.159, 3.846], [-1.931, -4.081, 5.783], [-5.768, -4.073, 5.798], [-9.613, -9.512, 5.786], [-5.776, -9.518, 5.787], [-0.001, 0.008, 5.754], [-3.852, -0.013, 5.796], [-7.695, -5.433, 5.773], [-3.852, -5.448, 5.781], [-7.701, -1.37, 7.651], [-7.695, -6.783, 7.702], [-3.855, -6.801, 7.715], [-9.61, -8.158, 7.725], [-3.85, -1.369, 7.744], [-1.924, -2.734, 7.725], [-5.788, -8.163, 7.728], [-5.782, -2.734, 7.759], [-3.861, -10.844, 9.518], [-3.852, -5.388, 9.613], [-9.626, -9.521, 9.662], [-7.706, -5.485, 9.668], [-1.9, -4.069, 9.682], [-5.776, -9.496, 9.688], [-3.848, -0.03, 9.704], [-5.81, -4.064, 9.741], [-7.724, -1.272, 11.407], [-7.738, -6.878, 11.591], [-3.806, -6.6, 11.59], [-9.69, -8.263, 11.656], [-5.727, -8.158, 11.648], [-1.847, -2.792, 11.683], [-3.811, -1.293, 11.736], [-5.886, -2.747, 11.754], [-7.679, -9.607, 13.474], [-7.684, -5.129, 13.794], [-3.867, -3.347, 13.769], [-3.89, -7.858, 13.957], [-7.745, -1.319, 14.088], [-8.957, -7.581, 15.49], [-5.128, -1.101, 15.531], [-5.195, -5.515, 15.531], [-5.27, -9.938, 15.583], [-1.431, -3.34, 15.742], [-6.494, -7.672, 17.328], [-2.655, -5.564, 17.363], [-6.453, -3.312, 17.38], [-2.697, -1.146, 17.417], [-10.3, -9.841, 17.31], [-7.782, -5.507, 19.119], [-3.941, -3.354, 19.142], [-7.773, -1.134, 19.121], [-7.796, -9.836, 19.125], [-3.946, -7.7, 19.118], [-5.229, -9.85, 20.887], [-9.08, -7.683, 20.892], [-5.254, -5.517, 20.901], [-1.371, -3.322, 20.88], [-5.238, -1.163, 20.9], [-6.54, -7.686, 22.662], [-2.682, -5.523, 22.638], [-6.54, -3.313, 22.664], [-2.67, -1.126, 22.653], [-10.367, -9.88, 22.658], [-7.862, -1.136, 24.463], [-7.823, -9.85, 24.443], [-3.963, -7.743, 24.404], [-7.867, -5.487, 24.393], [-3.921, -3.318, 24.352]]}}, {"contact_face": "(110)", "contact_strains_percent": [2.4, 2.4], "area_angstrom2": 83.7, "formula": "Er22Sb19Si105", "electron_barrier_eV": 0.35, "hole_barrier_eV": 0.77, "interface_energy_J_per_m2": 1.15, "rough_electron_barriers_at_the_semiconductors_upper_and_lower_faces_from_the_field_in_its_middle_eV": [0.42, 0.28], "k_mesh": [4, 4, 1], "largest_force_eV_per_angstrom": 0.084, "relaxation_settled": true, "thickest_mixed_layer_angstrom": 0.1, "contact_atoms": 41, "contact_atoms_over_3.6_angstrom_from_the_semiconductors": 27, "structure_from_the_learned_potential": {"lattice_angstrom": [[7.693, 0.0, 0.0], [0.0, 10.879, 0.0], [-2.216, 2.215, 40.245]], "species": ["Sb", "Sb", "Er", "Er", "Sb", "Er", "Er", "Sb", "Si", "Si", "Er", "Er", "Si", "Si", "Si", "Si", "Si", "Si", "Si", "Si", "Si", "Si", "Si", "Si", "Si", "Si", "Si", "Si", "Si", "Si", "Si", "Si", "Si", "Si", "Si", "Si", "Si", "Si", "Si", "Si", "Si", "Si", "Si", "Si", "Si", "Si", "Si", "Si", "Si", "Si", "Si", "Si", "Si", "Si", "Si", "Si", "Si", "Si", "Si", "Si", "Si", "Si", "Si", "Si", "Si", "Si", "Si", "Si", "Si", "Si", "Si", "Si", "Si", "Si", "Si", "Si", "Si", "Si", "Si", "Si", "Si", "Si", "Si", "Si", "Si", "Si", "Si", "Si", "Si", "Si", "Si", "Si", "Si", "Si", "Si", "Si", "Si", "Si", "Si", "Si", "Si", "Si", "Si", "Si", "Si", "Si", "Si", "Si", "Si", "Si", "Si", "Si", "Si", "Si", "Si", "Er", "Sb", "Er", "Sb", "Sb", "Er", "Er", "Sb", "Er", "Er", "Er", "Sb", "Sb", "Er", "Er", "Er", "Sb", "Sb", "Sb", "Er", "Er", "Er", "Sb", "Sb", "Sb", "Er", "Er", "Er", "Sb", "Sb", "Sb"], "cartesian_positions_angstrom": [[7.438, 10.822, -15.6], [2.44, 7.035, -15.529], [4.958, 8.994, -15.446], [7.589, 5.166, -15.399], [4.931, 3.503, -15.194], [2.354, 1.796, -15.307], [1.497, 9.263, -13.79], [5.932, 6.557, -13.21], [3.704, 0.249, -13.224], [1.0, 3.404, -13.155], [6.398, 1.5, -13.175], [3.057, 5.456, -12.96], [2.782, 2.228, -11.964], [6.982, 4.453, -11.84], [7.667, 9.669, -11.494], [3.758, 9.511, -11.484], [1.886, 8.012, -11.434], [5.794, 8.295, -11.354], [4.849, 3.376, -11.112], [2.004, 1.419, -9.764], [7.636, 5.404, -9.703], [7.674, 0.195, -9.656], [5.624, 1.509, -9.66], [4.027, 5.278, -9.676], [1.98, 6.61, -9.617], [3.825, 10.855, -9.554], [5.79, 6.843, -9.522], [0.016, 9.585, -7.75], [1.946, 2.742, -7.784], [1.922, 8.118, -7.732], [-0.011, 4.056, -7.753], [5.758, 2.71, -7.644], [3.866, 4.089, -7.651], [3.84, 9.495, -7.657], [5.791, 8.198, -7.632], [5.788, 6.798, -5.751], [5.783, 1.328, -5.752], [1.904, 6.81, -5.772], [1.928, 1.387, -5.81], [0.03, -0.006, -5.775], [0.004, 5.42, -5.796], [3.833, 0.002, -5.76], [3.837, 5.472, -5.755], [0.0, 9.519, -3.846], [0.0, 4.08, -3.846], [3.846, 9.519, -3.846], [3.846, 4.08, -3.846], [1.923, 2.72, -3.846], [1.923, 8.159, -3.846], [5.77, 2.72, -3.846], [5.77, 8.159, -3.846], [1.923, 1.36, -1.923], [1.923, 6.8, -1.923], [5.77, 1.36, -1.923], [5.77, 6.8, -1.923], [3.846, 5.44, -1.923], [3.846, 0.0, -1.923], [0.0, 5.44, -1.923], [0.0, 0.0, -1.923], [3.846, 4.08, 0.0], [3.846, 9.519, 0.0], [0.0, 4.08, 0.0], [0.0, 9.519, 0.0], [5.77, 8.159, 0.0], [5.77, 2.72, 0.0], [1.923, 8.159, 0.0], [1.923, 2.72, 0.0], [5.77, 6.8, 1.923], [5.77, 1.36, 1.923], [1.923, 6.8, 1.923], [1.923, 1.36, 1.923], [0.0, 0.0, 1.923], [0.0, 5.44, 1.923], [3.846, 0.0, 1.923], [3.846, 5.44, 1.923], [0.0, 9.519, 3.846], [0.0, 4.08, 3.846], [3.846, 9.519, 3.846], [3.846, 4.08, 3.846], [1.923, 2.72, 3.846], [1.923, 8.159, 3.846], [5.77, 2.72, 3.846], [5.77, 8.159, 3.846], [1.92, 1.364, 5.786], [1.92, 6.787, 5.746], [5.768, 1.35, 5.773], [5.767, 6.802, 5.762], [3.848, 5.437, 5.76], [3.837, -0.0, 5.781], [-0.006, 5.431, 5.777], [-0.0, -0.004, 5.781], [3.871, 4.052, 7.661], [5.742, 8.186, 7.666], [1.902, 8.149, 7.65], [-0.0, 4.05, 7.696], [1.933, 2.711, 7.737], [-0.007, 9.52, 7.714], [5.783, 2.684, 7.716], [3.81, 9.534, 7.729], [5.786, 6.803, 9.552], [1.879, 6.747, 9.527], [3.837, 5.438, 9.557], [7.64, 5.404, 9.612], [3.827, 0.061, 9.656], [0.015, -0.004, 9.659], [5.774, 1.349, 9.675], [1.883, 1.402, 9.721], [6.063, 8.221, 11.4], [2.006, 8.119, 11.382], [4.013, 9.422, 11.44], [3.805, 4.042, 11.433], [7.446, 4.103, 11.57], [1.776, 2.864, 11.62], [0.191, 9.652, 11.664], [5.676, 2.526, 11.708], [4.161, 6.685, 12.629], [6.653, 5.302, 13.833], [6.448, 0.278, 13.878], [1.399, 1.871, 13.984], [3.797, 9.42, 14.065], [0.848, 7.741, 13.942], [4.039, 3.448, 14.136], [2.733, 5.774, 15.758], [0.229, 3.806, 16.158], [5.262, 7.562, 16.224], [2.697, 0.279, 16.246], [0.022, 9.454, 16.21], [5.372, 1.935, 16.288], [3.994, 3.899, 18.251], [6.558, 0.236, 18.483], [1.409, 7.486, 18.214], [6.563, 5.673, 18.262], [1.44, 2.062, 18.386], [3.961, 9.298, 18.352], [0.126, 3.874, 20.486], [2.715, 0.237, 20.548], [5.288, 7.491, 20.49], [2.692, 5.701, 20.385], [5.214, 2.127, 20.509], [0.2, 9.232, 20.501], [3.875, 3.993, 22.649], [6.547, 0.217, 22.564], [1.511, 7.398, 22.667], [6.56, 5.664, 22.645], [1.382, 2.085, 22.713], [4.009, 9.288, 22.733]]}, "structure_relaxed_in_r2scan": {"lattice_angstrom": [[7.693, 0.0, 0.0], [0.0, 10.879, 0.0], [-2.197, 2.219, 40.065]], "species": ["Sb", "Sb", "Er", "Er", "Sb", "Er", "Er", "Sb", "Si", "Si", "Er", "Er", "Si", "Si", "Si", "Si", "Si", "Si", "Si", "Si", "Si", "Si", "Si", "Si", "Si", "Si", "Si", "Si", "Si", "Si", "Si", "Si", "Si", "Si", "Si", "Si", "Si", "Si", "Si", "Si", "Si", "Si", "Si", "Si", "Si", "Si", "Si", "Si", "Si", "Si", "Si", "Si", "Si", "Si", "Si", "Si", "Si", "Si", "Si", "Si", "Si", "Si", "Si", "Si", "Si", "Si", "Si", "Si", "Si", "Si", "Si", "Si", "Si", "Si", "Si", "Si", "Si", "Si", "Si", "Si", "Si", "Si", "Si", "Si", "Si", "Si", "Si", "Si", "Si", "Si", "Si", "Si", "Si", "Si", "Si", "Si", "Si", "Si", "Si", "Si", "Si", "Si", "Si", "Si", "Si", "Si", "Si", "Si", "Si", "Si", "Si", "Si", "Si", "Si", "Si", "Er", "Sb", "Er", "Sb", "Sb", "Er", "Er", "Sb", "Er", "Er", "Er", "Sb", "Sb", "Er", "Er", "Er", "Sb", "Sb", "Sb", "Er", "Er", "Er", "Sb", "Sb", "Sb", "Er", "Er", "Er", "Sb", "Sb", "Sb"], "cartesian_positions_angstrom": [[7.401, 10.794, -15.513], [2.402, 7.06, -15.476], [4.962, 8.918, -15.459], [7.554, 5.154, -15.361], [4.894, 3.481, -15.175], [2.32, 1.768, -15.29], [1.566, 9.337, -13.772], [5.907, 6.554, -13.194], [3.731, 0.283, -13.181], [0.979, 3.393, -13.144], [6.386, 1.55, -13.176], [3.079, 5.386, -13.046], [2.745, 2.235, -11.969], [6.987, 4.471, -11.858], [7.68, 9.642, -11.51], [3.743, 9.5, -11.478], [1.883, 7.987, -11.472], [5.791, 8.31, -11.353], [4.829, 3.395, -11.141], [1.989, 1.419, -9.774], [7.651, 5.415, -9.722], [7.67, 0.18, -9.681], [5.609, 1.51, -9.677], [4.046, 5.268, -9.669], [1.994, 6.61, -9.634], [3.817, 10.848, -9.563], [5.795, 6.85, -9.531], [0.017, 9.583, -7.764], [1.949, 2.739, -7.791], [1.932, 8.113, -7.745], [-0.013, 4.059, -7.77], [5.761, 2.702, -7.653], [3.871, 4.086, -7.647], [3.843, 9.501, -7.658], [5.793, 8.196, -7.636], [5.791, 6.799, -5.753], [5.786, 1.327, -5.756], [1.902, 6.814, -5.778], [1.929, 1.389, -5.815], [0.035, -0.014, -5.781], [0.005, 5.415, -5.806], [3.836, 0.003, -5.76], [3.842, 5.472, -5.755], [0.0, 9.519, -3.846], [0.0, 4.08, -3.846], [3.846, 9.519, -3.846], [3.846, 4.08, -3.846], [1.923, 2.72, -3.846], [1.923, 8.159, -3.846], [5.77, 2.72, -3.846], [5.77, 8.159, -3.846], [1.923, 1.36, -1.923], [1.923, 6.8, -1.923], [5.77, 1.36, -1.923], [5.77, 6.8, -1.923], [3.846, 5.44, -1.923], [3.846, 0.0, -1.923], [0.0, 5.44, -1.923], [0.0, 0.0, -1.923], [3.846, 4.08, 0.0], [3.846, 9.519, 0.0], [0.0, 4.08, 0.0], [0.0, 9.519, 0.0], [5.77, 8.159, 0.0], [5.77, 2.72, 0.0], [1.923, 8.159, 0.0], [1.923, 2.72, 0.0], [5.77, 6.8, 1.923], [5.77, 1.36, 1.923], [1.923, 6.8, 1.923], [1.923, 1.36, 1.923], [0.0, 0.0, 1.923], [0.0, 5.44, 1.923], [3.846, 0.0, 1.923], [3.846, 5.44, 1.923], [0.0, 9.519, 3.846], [0.0, 4.08, 3.846], [3.846, 9.519, 3.846], [3.846, 4.08, 3.846], [1.923, 2.72, 3.846], [1.923, 8.159, 3.846], [5.77, 2.72, 3.846], [5.77, 8.159, 3.846], [1.916, 1.364, 5.793], [1.918, 6.793, 5.755], [5.762, 1.353, 5.783], [5.762, 6.809, 5.762], [3.846, 5.437, 5.765], [3.832, -0.003, 5.79], [-0.008, 5.434, 5.783], [-0.004, -0.006, 5.788], [3.86, 4.057, 7.674], [5.734, 8.189, 7.666], [1.9, 8.146, 7.669], [-0.008, 4.05, 7.702], [1.926, 2.711, 7.744], [-0.011, 9.525, 7.73], [5.774, 2.681, 7.734], [3.803, 9.544, 7.747], [5.769, 6.818, 9.546], [1.864, 6.748, 9.553], [3.833, 5.43, 9.574], [7.62, 5.406, 9.619], [3.819, 0.057, 9.697], [0.011, -0.015, 9.688], [5.772, 1.351, 9.699], [1.87, 1.412, 9.736], [6.036, 8.168, 11.429], [1.971, 8.113, 11.427], [3.997, 9.401, 11.477], [3.825, 4.044, 11.473], [7.436, 4.127, 11.602], [1.773, 2.881, 11.64], [0.128, 9.645, 11.714], [5.688, 2.524, 11.746], [4.146, 6.691, 12.649], [6.645, 5.321, 13.884], [6.496, 0.315, 13.964], [1.441, 1.884, 14.017], [3.881, 9.435, 14.099], [0.935, 7.659, 14.013], [4.016, 3.505, 14.183], [2.745, 5.766, 15.853], [0.218, 3.802, 16.17], [5.268, 7.548, 16.218], [2.699, 0.258, 16.263], [0.057, 9.414, 16.19], [5.349, 1.973, 16.278], [4.007, 3.896, 18.266], [6.572, 0.246, 18.415], [1.428, 7.512, 18.232], [6.583, 5.682, 18.23], [1.454, 2.066, 18.336], [3.994, 9.303, 18.311], [0.147, 3.875, 20.429], [2.718, 0.237, 20.477], [5.301, 7.484, 20.427], [2.707, 5.705, 20.353], [5.242, 2.114, 20.441], [0.189, 9.258, 20.439], [3.914, 3.96, 22.543], [6.555, 0.242, 22.475], [1.494, 7.427, 22.565], [6.57, 5.67, 22.554], [1.397, 2.084, 22.623], [4.031, 9.273, 22.608]]}}], "notes_on_the_results": {"notes": ["at hole barriers under 0.25 eV the Fermi level is inside r²SCAN's own valence band, whose holes may hold the barrier up", "the search could add or remove atoms at the chemical potentials given, as if from a reservoir, and the interface energy includes what that gained; had the two crystals been their only source, with pure elements left over, the same cells would give 1.59 J/m², or less if those elements reacted in turn"]}, "run_times": ["structure search with the learned potential PET-MAD, 2 runs (146 to 149 atoms): 513 to 580 s each on 16 vCPUs (AMD EPYC, Intel Xeon).", "r²SCAN relaxation in our DFT code, 2 runs (146 to 149 atoms): 123 to 177 s each on 16 vCPUs (AMD EPYC, Intel Xeon).", "r²SCAN single point in our DFT code (149 atoms): 708 s on 16 vCPUs (AMD EPYC).", "r²SCAN single point in our DFT code (146 atoms): 186 s on 16 vCPUs (AMD EPYC)."]}